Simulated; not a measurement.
{"molecule": "CoCl", "what": "How cobalt monochloride ionises, takes up an electron and breaks into ions, in the gas", "formula": "ClCo", "about": "Each species is calculated as one molecule in vacuum, in its lowest form found. Molecules are chosen to fill series, and some have never been made.", "series": ["The ions of MCl, in the gas", "The ions of CoX, in the gas", "The ions of CoHₙCl, in the gas", "The ions of CoFₙCl, in the gas", "The ions of CoClₙ, in the gas", "The ions of CoClBrₙ, in the gas", "The ions of CoCl(CO)ₙ, in the gas", "Ions by the loss of Cl from MCl, in the gas", "Ions by the loss of X from CoX, in the gas", "Ions by the loss of Cl from CoHₙCl, in the gas", "Ions by the loss of Cl from CoFₙCl, in the gas", "Ions by the loss of Cl from CoClₙ, in the gas", "Ions by the loss of Cl from CoClBrₙ, in the gas", "Ions by the loss of Cl from CoCl(CO)ₙ, in the gas"], "method": {"program": "PySCF 2.15.1, with density fitting. Our own code converges most of its orbitals, by direct minimisation, moves the atoms, and does some of its sums in a faster order.", "structures": "Relaxed in ωB97X-D3(BJ) and def2-TZVP (def2-SVP on C and H past 12 atoms), with core potentials beyond Kr, and with diffuse s and p functions for an anion. Differences of its forces gave the harmonic vibrations. Hirshfeld's charges and spins rest on spherical, spin-restricted Hartree–Fock atoms in their ground configurations, with fractional fillings.", "search": "A neutral's shapes, conformers and spins were searched with the learned potential OrbMol-v2, and then with DFT. Each ion was relaxed in its likely spins, first in def2-SVP, from the neutral's structure, from forms that the potential proposed and, with up to 8 atoms, from stretched and bent ones. It's the lowest form that any start reached, even if its bonds changed. Other isomers weren't searched for, and may lie lower.", "energies": "Differences of single points on those structures, with all electrons and scalar relativity (X2C), in x2c-TZVPPall with diffuse s, p and d functions (on H, x2c-TZVPall with a diffuse s). Each electronic state is the lowest found in ωB97X-D3(BJ), and the other methods start from it. Open shells are unrestricted, and so is a singlet where that was found to lower it. The main method is ωB97M-V, whose VV10 term is added after convergence, and B2GP-PLYP is a double hybrid. Each species has the spin that is lowest in ωB97M-V, unless all three other functionals put another lower. PBE0, and r²SCAN more so, tend to spread a hole or an extra electron too widely, which makes such ions too stable. An anion counts only if it holds its electron, in ωB97M-V and at its own structure, since the energy of one that doesn't depends on the basis.", "CCSD(T)": "On BHandHLYP's determinant of the same state, in x2c-QZVPPall with diffuse s to f functions (on H, x2c-TZVPPall with diffuse s and p). The empty orbitals are cut to the natural ones with fillings over about 10⁻⁴, and MP2 adds the rest. The valence is correlated, with the outer core of groups 1 to 12 and the filled d shell of groups 13 and 14. It isn't extrapolated to a complete basis.", "shared_terms": "Every method's value includes the same spin–orbit shift, from two-component X2C with Boettger's screening, in a split-valence basis, with 30% exact and 70% non-collinear Slater exchange, whose spin part is scaled where a transition metal's spin would otherwise change. In tests that scaling itself lowered a state by up to 0.14 eV (2% of an ionisation energy), and which states had it isn't recorded. The shift can also miss much of a degenerate level's lowering, which matters most in small radicals of heavy metals. Adiabatic values and thresholds are for 0 K, with the same unscaled zero-point energies. Vertical ones have none. An affinity is positive where the anion lies below the neutral.", "neutrals_whose_search_was_refined_in_PBE0-D3(BJ)_in_dft": ["CoCl"]}, "checks_against_measurements": ["On 24 measured vertical ionisation energies of transition metals' compounds (d⁰ and d¹⁰ halides and oxides, metallocenes and two carbonyls), ωB97M-V is off by a mean of 0.22 eV (2.3%), which passes the limit of 5% that was set beforehand, as do its trends. It had no case like this one, so this counts as unchecked.", "On 23 measured adiabatic ionisation energies of transition metals' compounds (small oxides, carbonyls, Cp compounds and three monofluorides), ωB97M-V is off by a mean of 0.22 eV (2.9%), which passes the limit of 5% that was set beforehand, as do its trends. It had no case like this one, so this counts as unchecked.", "On 36 measured adiabatic electron affinities of transition metals' compounds (mostly oxides and carbonyls, with only two halides), ωB97M-V is off by a mean of 0.20 eV (9.8%), which passes the limit of 12% that was set beforehand, as do its trends. It had no case like this one, so this counts as unchecked.", "On 14 measured vertical detachment energies (two thirds of them of metal halides' closed-shell anions), ωB97M-V is off by a mean of 0.13 eV (2.7%), but that is too few to judge. It gave no value for 1 more. Its mean signed error is -2.0%, and its largest is 0.22 eV. Its differences between related molecules are 17% off, and 5 of the 5 that are clearly not zero have the right sign. The other methods' mean errors are PBE0-D3(BJ) 11.1% on 14, r²SCAN-D4 15.0% on 14, B2GP-PLYP-D3(BJ) 5.4% on 14, CCSD(T) 1.2% on 14.", "On 16 measured thresholds of dissociative ionisation (of halomethanes, three hydrides and three carbonyls), ωB97M-V is off by a mean of 0.25 eV (2.1%), which passes the limit of 3% that was set beforehand, as do its trends. It had no case like this one, so this counts as unchecked.", "Vertical affinities and the other thresholds have no check of their own."], "check_of_the_search": "120 of these molecules, of up to 25 atoms, were drawn at random and calculated again from other starts, with twice the search. Of 63 main-group ones, 59 kept their ionisation energies and adiabatic affinity within 0.05 eV (about 0.5% of an ionisation energy), and in 1 a value changed by over 0.2 eV or only one search found the ion. Of 57 with a transition metal, 54 kept their ionisation energies and adiabatic affinity within 0.05 eV (about 0.5% of an ionisation energy), and in none a value changed by over 0.2 eV or only one search found the ion.", "check_in_a_second_code": "Psi4 1.11 repeated ωB97M-V's single points for 56 small molecules drawn at random, from its own first guess and with no search for the electronic state. Of 99 adiabatic ionisation energies and affinities, 88 agree within 0.02 eV (about 0.2% of an ionisation energy, or 1% of an affinity), and 9 differ by over 0.1 eV. In 8 of those Psi4's total energies are the higher, as they would be if it stopped in a higher state. The median difference is 0.3 meV. ", "doubts": ["Some of these results are doubtful; see the notes after them."], "ionisation": {"vertical_ionisation_energy": {"eV": {"ωB97M-V": 8.77, "PBE0-D3(BJ)": 8.61, "r²SCAN-D4": 8.72, "B2GP-PLYP-D3(BJ)": 8.27, "CCSD(T)": 8.57}, "agreement": "They agree on its sign, and span 0.50 eV (6% of ωB97M-V's).", "of_which_eV": {"spin–orbit": 0.08}}, "adiabatic_ionisation_energy": {"eV": {"ωB97M-V": 8.75, "PBE0-D3(BJ)": 8.59, "r²SCAN-D4": 8.7, "B2GP-PLYP-D3(BJ)": 8.26, "CCSD(T)": 8.55}, "agreement": "They agree on its sign, and span 0.49 eV (6% of ωB97M-V's).", "of_which_eV": {"zero-point": 0.01, "spin–orbit": 0.09}}, "the_ion's_relaxation_from_the_neutral's_structure_in_ωB97M-V_eV": -0.03, "the_orbital_that_is_emptied_in_ωB97M-V": {"percent_on": {"Co 3d": 72, "Co 4s": 24}, "rms_radius_Å": 1.1, "without_that_electron_it_is_a": "quartet"}}, "attachment": {"vertical_electron_affinity": {"eV": {"ωB97M-V": 1.27, "PBE0-D3(BJ)": 1.4, "r²SCAN-D4": 1.54, "B2GP-PLYP-D3(BJ)": 1.57, "CCSD(T)": 1.53}, "agreement": "They agree on its sign, and span 0.30 eV (24% of ωB97M-V's).", "of_which_eV": {"spin–orbit": -0.08}}, "adiabatic_electron_affinity": {"eV": {"ωB97M-V": 1.36, "PBE0-D3(BJ)": 1.46, "r²SCAN-D4": 1.57, "B2GP-PLYP-D3(BJ)": 1.7, "CCSD(T)": 1.58}, "agreement": "They agree on its sign, and span 0.34 eV (25% of ωB97M-V's).", "of_which_eV": {"zero-point": 0.01, "spin–orbit": -0.09}}, "anion's_vertical_detachment_energy": {"eV": {"ωB97M-V": 1.58, "PBE0-D3(BJ)": 1.7, "r²SCAN-D4": 1.84, "B2GP-PLYP-D3(BJ)": 1.91, "CCSD(T)": 1.88}, "agreement": "They agree on its sign, and span 0.33 eV (21% of ωB97M-V's).", "of_which_eV": {"spin–orbit": 0.0}}, "the_ion's_relaxation_from_the_neutral's_structure_in_ωB97M-V_eV": -0.08, "the_extra_electron's_orbital_in_the_relaxed_anion_in_ωB97M-V": {"percent_on": {"Co 4s": 71, "Cl 3p": 10, "beyond the free atoms' filled and partly filled shells": 15}, "rms_radius_Å": 2.1, "without_that_electron_it_is_a": "triplet"}}, "breaking": {"a_threshold_is": "The least energy that an electron has to bring, for two parts at rest in their lowest forms. An ion can appear later than that, since no barrier or rate of breaking is calculated, and attachment happens only at the molecule's resonances, which aren't calculated either. A negative threshold means that the step gives out energy. To break a bond into neutrals or an ion pair, an electron usually has to excite the molecule first, which can take several eV more than the energy given. Only the breaks that are listed were calculated, and another, such as one within a ligand or the loss of H2 or HX, may need less.", "breaks": [{"parts": [{"species": "Co", "name": "cobalt atom", "spins": {"Co": "quartet", "Co⁺": "triplet", "Co⁻": "triplet"}, "in_ωB97M-V_eV": {"adiabatic ionisation energy": 7.25, "adiabatic electron affinity": 1.0}}, {"species": "Cl", "name": "chlorine atom", "spins": {"Cl": "doublet", "Cl⁺": "triplet", "Cl⁻": "singlet"}, "in_ωB97M-V_eV": {"adiabatic ionisation energy": 12.99, "adiabatic electron affinity": 3.59}}], "thresholds": [{"bond dissociation energy at 0 K": "CoCl → Co + Cl", "eV": {"ωB97M-V": 4.16, "PBE0-D3(BJ)": 3.88, "r²SCAN-D4": 3.96, "B2GP-PLYP-D3(BJ)": 3.24, "CCSD(T)": 3.95}, "agreement": "They agree on its sign, and span 0.92 eV (22% of ωB97M-V's).", "of_which_eV": {"zero-point": -0.02, "spin–orbit": 0.05}}, {"dissociative ionisation": "e⁻ + CoCl → Co⁺ + Cl + 2 e⁻", "eV": {"ωB97M-V": 11.41, "PBE0-D3(BJ)": 11.5, "r²SCAN-D4": 11.94, "B2GP-PLYP-D3(BJ)": 10.66, "CCSD(T)": 11.34}, "agreement": "They agree on its sign, and span 1.28 eV (11% of ωB97M-V's).", "of_which_eV": {"zero-point": -0.02, "spin–orbit": -0.01}, "dissociation_energy_of_CoCl⁺_into_these_in_ωB97M-V_eV": 2.66}, {"dissociative ionisation": "e⁻ + CoCl → Co + Cl⁺ + 2 e⁻", "eV": {"ωB97M-V": 17.15, "PBE0-D3(BJ)": 16.85, "r²SCAN-D4": 16.98, "B2GP-PLYP-D3(BJ)": 16.13, "CCSD(T)": 16.85}, "agreement": "They agree on its sign, and span 1.02 eV (6% of ωB97M-V's).", "of_which_eV": {"zero-point": -0.02, "spin–orbit": 0.07}, "dissociation_energy_of_CoCl⁺_into_these_in_ωB97M-V_eV": 8.4}, {"dissociative attachment": "e⁻ + CoCl → Co⁻ + Cl", "eV": {"ωB97M-V": 3.16, "PBE0-D3(BJ)": 3.01, "r²SCAN-D4": 3.05, "B2GP-PLYP-D3(BJ)": 2.37, "CCSD(T)": 2.88}, "agreement": "They agree on its sign, and span 0.79 eV (25% of ωB97M-V's).", "of_which_eV": {"zero-point": -0.02, "spin–orbit": 0.05}, "dissociation_energy_of_CoCl⁻_into_these_in_ωB97M-V_eV": 4.52}, {"dissociative attachment": "e⁻ + CoCl → Co + Cl⁻", "eV": {"ωB97M-V": 0.57, "PBE0-D3(BJ)": 0.36, "r²SCAN-D4": 0.39, "B2GP-PLYP-D3(BJ)": -0.27, "CCSD(T)": 0.42}, "agreement": "They disagree on its sign, and span 0.84 eV (147% of ωB97M-V's).", "of_which_eV": {"zero-point": -0.02, "spin–orbit": 0.09}, "dissociation_energy_of_CoCl⁻_into_these_in_ωB97M-V_eV": 1.93}, {"ion pair": "e⁻ + CoCl → Co⁺ + Cl⁻ + e⁻", "eV": {"ωB97M-V": 7.83, "PBE0-D3(BJ)": 7.98, "r²SCAN-D4": 8.37, "B2GP-PLYP-D3(BJ)": 7.15, "CCSD(T)": 7.82}, "agreement": "They agree on its sign, and span 1.22 eV (16% of ωB97M-V's).", "of_which_eV": {"zero-point": -0.02, "spin–orbit": 0.03}}]}], "notes": ["In ωB97M-V the lowest dissociative ionisation here is e⁻ + CoCl → Co⁺ + Cl + 2 e⁻, at 11.41 eV. It's the lowest in the other methods too.", "In ωB97M-V the lowest dissociative attachment here is e⁻ + CoCl → Co + Cl⁻, at 0.57 eV. It's the lowest in the other methods too."]}, "structures": [{"species": "CoCl", "spin": "triplet", "⟨S²⟩_in_ωB97M-V": 2.09, "spins_relaxed": ["singlet", "triplet", "quintet"], "in_ωB97X-D3(BJ)": {"parts": [{"part": "Co", "count": 1, "Hirshfeld_charge_e": 0.31, "Hirshfeld_spin": 1.94}, {"part": "Cl", "count": 1, "distances_Å": {"Co–Cl": 2.103}, "Hirshfeld_charge_e": -0.31, "Hirshfeld_spin": 0.06}], "zero_point_energy_eV": 0.025, "harmonic_wavenumbers_cm⁻¹": "402", "atoms_Å": "Co 0.000 0.000 0.000; Cl 0.216 0.846 1.914"}}, {"species": "CoCl⁺", "spin": "quartet", "⟨S²⟩_in_ωB97M-V": 3.76, "spins_relaxed": ["doublet", "quartet", "sextet"], "starts_relaxed": {"by DFT": 6}, "in_ωB97X-D3(BJ)": {"parts": [{"part": "Co", "count": 1, "Hirshfeld_charge_e": 1.0, "Hirshfeld_spin": 2.7}, {"part": "Cl", "count": 1, "distances_Å": {"Co–Cl": 2.043}, "Hirshfeld_charge_e": 0.0, "Hirshfeld_spin": 0.3}], "zero_point_energy_eV": 0.031, "harmonic_wavenumbers_cm⁻¹": "498", "atoms_Å": "Co 0.000 0.000 0.000; Cl 0.208 0.858 1.842"}}, {"species": "CoCl⁻", "spin": "quartet", "⟨S²⟩_in_ωB97M-V": 3.77, "spins_relaxed": ["doublet", "quartet"], "electronic_energies_of_other_low_spins_over_this_one_eV": {"doublet": {"ωB97M-V": 0.41, "PBE0-D3(BJ)": 0.44, "r²SCAN-D4": 0.42, "B2GP-PLYP-D3(BJ)": 0.05, "note": "This is a mixture of spins (⟨S²⟩ is 1.76 in ωB97M-V), so the pure doublet's gap may differ much."}}, "starts_relaxed": {"by DFT": 8}, "in_ωB97X-D3(BJ)": {"parts": [{"part": "Co", "count": 1, "Hirshfeld_charge_e": -0.51, "Hirshfeld_spin": 2.91}, {"part": "Cl", "count": 1, "distances_Å": {"Co–Cl": 2.246}, "Hirshfeld_charge_e": -0.49, "Hirshfeld_spin": 0.09}], "zero_point_energy_eV": 0.017, "harmonic_wavenumbers_cm⁻¹": "276", "atoms_Å": "Co 0.000 0.000 0.000; Cl 0.219 0.890 2.051"}}], "notes_on_the_results": {"doubts": ["The double hybrid lies 0.75 eV outside the other functionals' range for e⁻ + CoCl → Co⁺ + Cl + 2 e⁻ (and over 0.6 eV for 5 more thresholds). Either side may be wrong, as where one determinant describes a species badly.", "In the reference determinant of CCSD(T), CoCl is a mixture of spins (⟨S²⟩ is 2.62, against 2.00 for a pure triplet), which makes CCSD(T) and B2GP-PLYP-D3(BJ) less sure.", "In B2GP-PLYP-D3(BJ), CoCl slid away from the electronic state that it started in.", "The lowest state of CoCl⁺ at the neutral's structure differs from the neutral's by more than one electron's orbital, so a spectrum's first strong band may be another's.", "In the reference determinant of CCSD(T), CoCl at the anion's structure is a mixture of spins (⟨S²⟩ is 2.75, against 2.00 for a pure triplet), which makes CCSD(T) and B2GP-PLYP-D3(BJ) less sure.", "In B2GP-PLYP-D3(BJ), CoCl at the anion's structure slid away from the electronic state that it started in."]}, "run_times": ["ωB97X-D3(BJ) relaxations of a neutral species, with its vibrations, and its single points in four functionals and with spin–orbit coupling, and its ions at that structure, its Hartree–Fock orbitals and its dipole in small fields, in PySCF, 3 runs (1 to 2 atoms): 20 to 399 s each on 4 vCPUs (AMD EPYC).", "CCSD(T) in a quadruple-zeta basis, in PySCF, 3 runs (2 atoms): 83 to 196 s each on 8 vCPUs (AMD EPYC, Intel Xeon).", "ωB97X-D3(BJ) relaxations of a cation, with its vibrations, and its single points in four functionals and with spin–orbit coupling, in PySCF, 3 runs (1 to 2 atoms): 14 to 114 s each on 4 vCPUs (AMD EPYC).", "ωB97X-D3(BJ) relaxations of an anion, with its vibrations, and its single points in four functionals and with spin–orbit coupling, in PySCF, 3 runs (1 to 2 atoms): 13 to 199 s each on 4 vCPUs (AMD EPYC).", "CCSD(T) in a quadruple-zeta basis, in PySCF, 6 runs (1 atoms): 6 to 25 s each on 4 vCPUs (AMD EPYC)."]}